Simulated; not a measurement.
{"formula": "Cs2TcP2", "space_group": "Ibam", "property": "relaxed structure and formation energy", "method": {"name": "r²SCAN+rVV10", "program": "dft"}, "notes": ["A learned potential took the relaxation's first steps, and DFT finished it. No distortion of lower symmetry was looked for, except any that an order of spins or orbitals brings, so the crystal may be unstable against one.", "The hull is built from a list of measured and predicted phases of these elements, in the same method. Most of those were relaxed by a learned potential and then loosely by DFT, which in a few left the potential's cell as it was.", "In our tests the cohesive energies of 22 transition metals missed by 0.4 eV per atom on average, and a compound carries its elements' errors in proportion.", "The density takes Tc's mass number as 98.", "The states at the Fermi level are averaged over about 0.1 eV.", "The formation energy is relative to bcc Cs, hcp Tc and black P (measured enthalpies usually start from red P or else from white P, which lies higher).", "Our list of phases has no other structure of this formula, so none was compared.", "Technetium has no stable isotope, so this crystal is radioactive."], "caution": "Some of these results are doubtful; see the notes after them.", "values": {"formation_energy_eV_per_atom": -0.573, "energy_above_hull_meV_per_atom": 0, "cohesive_energy_eV_per_atom": 3.63, "band_gap_eV": 0.0, "states_at_fermi_level_per_eV_per_atom": 0.59, "unenhanced_sommerfeld_coefficient_mJ_per_K2_per_mol_of_atoms": 1.39, "density_g_per_cm3": 4.37, "volume_Å3_per_atom": 32.34, "magnetic_order": "ferromagnetic", "kind_of_order_is_decided_in_this_method": false, "net_moment_μB_per_formula_unit": 0.2, "dimensions_of_bonding": 3, "is_polar": false, "nearest_neighbours_Å": {"Tc–P": 2.29, "Cs–P": 3.48}, "neighbours": {"Cs": "6 P at 3.48 to 4.01 Å, 2 Tc at 3.76 Å and 2 Cs at 3.81 Å", "Tc": "4 P at 2.29 Å and 2 Tc at 3.02 Å [TcP₄ tetrahedron, angles 98 to 116°]", "P": "2 Tc at 2.29 Å (82° apart) and 6 Cs at 3.48 to 4.01 Å"}, "lowest_mixture_of_other_formulas": [{"formula": "Cs6TcP4", "space_group": "P6_3mc", "share_of_atoms": 0.4, "formation_energy_eV_per_atom": -0.512, "structure_is_by_analogy": true}, {"formula": "Cs5P4", "space_group": "C2/m", "share_of_atoms": 0.327, "formation_energy_eV_per_atom": -0.573, "structure_is_from": "Alexandria"}, {"formula": "Tc3P2", "space_group": "Pnma", "share_of_atoms": 0.273, "formation_energy_eV_per_atom": -0.574, "structure_is_from": "OQMD"}], "energy_above_that_mixture_meV_per_atom": -25}, "structure": {"cell": {"a": 7.674, "b": 13.972, "c": 6.033}, "sites": [["Cs", "8j", 0.1519, 0.345, 0], ["Tc", "4a", 0, 0, 0.25], ["P", "8j", 0.1593, 0.0874, 0]], "relaxed_in": "r²SCAN+rVV10", "before_relaxation": {"source": "a guess, made by putting other elements into another crystal's structure, and relaxing or resizing it with learned potentials", "space_group": "Ibam", "cell": {"a": 7.925, "b": 14.15, "c": 5.986}, "sites": [["Cs", "8j", 0.1569, 0.3458, 0], ["Tc", "4a", 0, 0, 0.25], ["P", "8j", 0.1578, 0.0868, 0]]}}, "notes_on_the_results": {"notes": ["Through its 4 P, Tc shares edges with 2 Tc. That count leaves out Cs.", "The relaxed crystal is itself among the listed phases, one built by analogy with a form of Cs₂TiP₂.", "The magnetic order is undecided, since the lowest states are too close to rank with confidence. DFT often gives a metal weak moments that the real one lacks, so this one's may not be real."], "on_the_method": {"known_error": "On compounds with a large volume per atom in our tests, it missed measured formation enthalpies by 0.06 eV per atom and volumes by 1.7% on average. Its competing phases and elements may have used any of our builds. Put on one zero, their energies agreed within 0.13 meV per atom in nine of ten, but about one magnetic run in fifty ended in another state."}}, "run_times": {"relaxation_and_ground_state": ["The learned potential PET-MAD, first guess at the structure, which DFT may not use (10 atoms): 17 s on 4 vCPUs (Intel Xeon).", "r²SCAN+rVV10 single point, 4 runs (10 atoms): from 15 s (192 k-points, light settings) to 26 s (160 k-points, light settings) on 4 vCPUs (Intel Xeon), summing to 78 s.", "r²SCAN+rVV10 single point, 10 runs: from 3 s (10 atoms, 240 k-points, light settings) to 47 s (20 atoms, 96 k-points, spin-polarised, light settings) on 16 vCPUs, summing to 3.4 min.", "r²SCAN+rVV10 relaxation (10 atoms, 120 k-points, 6 steps): 18 s on 16 vCPUs (Intel Xeon).", "r²SCAN+rVV10 single point with band energies (10 atoms, 256 k-points, bands at 132 k-points, spin-polarised): 50 s on 16 vCPUs (Intel Xeon).", "Together these used 79 vCPU-minutes."]}}